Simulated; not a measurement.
{"formula": "Fe6NiRh5", "space_group": "Immm", "property": "electric field gradients and quadrupole couplings", "method": {"name": "r²SCAN", "program": "our DFT code", "known_error": "In our tests on 74 crystals, none a known magnet or with a U, 83 quadrupole couplings lay typically 10% from the measured ones, but small ones can be far off, and in four salts with nearly degenerate d orbitals Fe's Mössbauer splittings were mostly 1.6 to 3 times too large."}, "notes": ["The gradients are for atoms at rest. Vzz is the tensor's principal value of largest size. A coupling is the size of eQVzz/h, for the isotope's tabulated quadrupole moment Q (Stone, IAEA, INDC(NDS)-0833, 2021). A site's number counts its element's sites in the structure's order.", "The gradient at Ni is less sure than the known error says. In our repeats of gradients over 0.3 × 10²¹ V/m² that passed our other checks, our DFT code's and VASP's sizes differed by over a quarter at 17 of 48 sites of Ni and 12 of 44 of Ir, against 4% of all others.", "The gradients are those of the magnetic state, whose order, uneven filling of the orbitals or slight distortion can give a site a gradient or an asymmetry that the structure's symmetry forbids. Where it makes a site's atoms differ, the largest is given. An NQR line leaves out the hyperfine field of that order, which would split it.", "The remaining notes are on the crystal's structure and ground state.", "r²SCAN puts the magnetic metals Cr, Fe and Co too low in energy beside many of their compounds, so one that has been made can seem unstable, most of all where that element is among its competing phases.", "r²SCAN can give a metal moments that are too large, or that the real one lacks, and can choose the wrong order."], "caution": "Some of these results are doubtful; see the notes after them.", "structure": {"cell": {"a": 4.218, "b": 5.893, "c": 12.66}, "sites": [["Fe", "4g", 0, 0.2425, 0], ["Fe", "8l", 0, 0.254, 0.3358], ["Ni", "2b", 0, 0.5, 0.5], ["Rh", "2c", 0.5, 0.5, 0], ["Rh", "4i", 0, 0, 0.1665], ["Rh", "4j", 0.5, 0, 0.334]], "relaxed_in": "r²SCAN", "starting_structure": "a calculated one from the Alexandria database"}, "values": {"sites": {"Fe1": {"Vzz_1e21_V_per_m2": -1.22, "asymmetry": 0.88}, "Fe2": {"Vzz_1e21_V_per_m2": 0.83, "asymmetry": 0.53}, "Ni": {"Vzz_1e21_V_per_m2": 1.95, "asymmetry": 0.01, "Vzz_axis": "along b", "isotope": "61Ni", "quadrupole_coupling_size_MHz": 7.63, "highest_NQR_line_MHz": 3.82}, "Rh1": {"Vzz_1e21_V_per_m2": 3.07, "asymmetry": 0.18}, "Rh2": {"Vzz_1e21_V_per_m2": -1.74, "asymmetry": 0.11}, "Rh3": {"Vzz_1e21_V_per_m2": -1.15, "asymmetry": 0.2}}}, "ground_state": {"method": "r²SCAN", "program": "our DFT code", "energy_above_hull_meV_per_atom": 41, "magnetic_order": "ferromagnetic"}, "notes_on_the_results": {"notes": ["At Ni, a coarser mesh of k-points changes the gradient by 17%.", "By Löwdin's projections, Ni's d orbitals hold 8.87 electrons, and dxy + dx²−y² − (dxz + dyz)/2 − dz² is +0.06, with z along the axis of Vzz. These counts move charge from anions to cations, so they compare only between sites with like neighbours, and to about 0.03 electron. A positive imbalance makes Vzz more positive, but uneven p orbitals, which aren't counted, often outweigh it.", "At Fe1, Fe2, Rh1, Rh2 and Rh3, a coarser mesh of k-points may change the gradient by up to a quarter, or by 0.04 × 10²¹ V/m² where it is small.", "Where the asymmetry is near 1, Vzz's sign and axis say little.", "The remaining notes are on the crystal's structure and ground state.", "The crystal's relaxation moved far from the starting structure.", "The ground state leaves out spin–orbit coupling, which is strong on Rh, and can change or remove the moments, and with them the order and any gap."]}, "run_times": {"this_property": ["Our DFT code, r²SCAN single point with electric field gradients, 2 runs (12 atoms, spin-polarised): 80 s (540 k-points) and 1.8 min (1,125 k-points) on 16 vCPUs (Intel Xeon).", "Our DFT code, r²SCAN single point (12 atoms, 540 k-points, spin-polarised): 73 s on 16 vCPUs (Intel Xeon).", "Together these used 70 vCPU-minutes."]}}